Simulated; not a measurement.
{"step": "H in the N vacancy → the vacancy + H on a nearby anion, in a cell of charge +2", "site": "a vacancy of N", "place": "5.0 Å into the amorphous Si₃N₄ from interface 1, the metal face, (0001), of Al₀.₂₅Ga₀.₇₅N under Si₃N₄", "stack": "Si₃N₄ on the polar faces of Al₀.₂₅Ga₀.₇₅N", "series": ["the reactions of one N vacancy (at N267, a vacancy of N) in a stack of Si₃N₄ on the polar faces of Al₀.₂₅Ga₀.₇₅N, by the reagent", "the step H in the N vacancy → the vacancy + H on a nearby anion, in a cell of charge +2, at the N vacancy of amorphous Si₃N₄ in a stack of Si₃N₄ on the polar faces of Al₀.₂₅Ga₀.₇₅N, by its depth at interface 1, the metal face, (0001), of Al₀.₂₅Ga₀.₇₅N under Si₃N₄", "H in the N vacancy → the vacancy + H on a nearby anion, in a cell of charge +2, at the vacancy that N267 leaves in a stack of Si₃N₄ on the polar faces of Al₀.₂₅Ga₀.₇₅N, and in stacks of the same bonding, by the channel's share of Al"], "model": "The clean cell has 292 atoms and is 11.5 × 11.5 Å in the plane. It repeats 12 Å of Al₀.₂₅Ga₀.₇₅N and 11 Å of amorphous Si₃N₄, with no vacuum. In the plane the Al₀.₂₅Ga₀.₇₅N has r²SCAN's lattice constant of GaN (a = 3.184 Å). About a quarter of each plane's cations are Al, at random, but its band edges are an ordered alloy's. The film is one small network of about 3.0 g/cm³, which stands in for the glass. 10% of its atoms are H, which its band edges and permittivity leave out. Interface 1 has ten Ga–N and three Al–N bonds to the film. Interface 2 has seven N–Si bonds to the film, with three threefold N atoms left unbonded to it. Both faces' bonding was chosen by counting electrons, to fill every bond and to offset the crystal's polarisation. In r²SCAN the highest filled level, which lies mostly on N in the film, is 0.5 eV over the channel's valence edge. The cell has one twofold N atom, five fourfold N atoms and one fivefold Si atom. The cell has the bonds of a model of Si₃N₄ on the polar faces of GaN. That is one of 48 networks that were annealed by switching bonds under a model of springs, with 21 H atoms on chosen sorts of site. The learned potential PET-MAD relaxed the lowest, and r²SCAN chose among eight for a low energy, a clean gap, a small field in the channel and a usual density. The cell was aged until 47 anneals and pushes with PET-MAD proposed nothing that r²SCAN put 0.01 eV lower. r²SCAN then relaxed its atoms and its period. A real interface has many local structures, and this is only one.", "method": "Plane-wave PAW DFT in our DFT code, with waves that fade out about a cutoff of 510 eV and end at 561, the one k-point (¼, ¼, ¼) and 0.01 eV of Gaussian smearing. A model of springs sketched routes for this step, with its possible partners and the sides from which they meet. A learned potential followed those, and proposed 4 routes. The meta-GGA r²SCAN took a single point at each one's top, and relaxed the ends of the lowest 1, with all atoms free in a fixed lattice. It ran a climbing-image nudged elastic band of five inner images on 1 of them. The screened hybrid HSE06 then relaxed that route's ends and band again. The values in the double range-separated hybrid HISS are single points on HSE06's structures. A charge's periodic images are removed by this study's own solution of Komsa and Pasquarello's model for layered dielectrics. A band edge is the bulk's in the same functional, lined up by the potential in its layer. Every functional's start, top and end were solved with a search for lower electronic states. This is one step at one site of one model, and another mechanism can be lower. The energies have no vibrations, tunnelling or temperature.", "known_errors": "Against 10 measured activation energies of H₂'s reaction with dangling bonds and of the H's loss, with zero-point terms, HSE06 was 0.35 eV off on average (16% of their size). That missed our marks, but beat predicting no change between like cases. The others' mean misses were: HISS 0.36 eV (17%), r²SCAN 0.39 eV (18%). At the Si and Ge of a channel, its barriers counted from H₂ in the gas were on average 0.33 eV too low (21%), and its energies to free an H atom 0.48 eV too high (18%). Some of the measured barriers count from H₂ dissolved in the oxide, which could move that first error by 0.1 eV (6%) either way. Those are all in Si, SiGe, SiC or SiO₂, and no other material's, passivant's or step's energy was checked. In 162 cases drawn at random, a wider search from another seed found a top over 0.1 eV lower in r²SCAN for 11, by up to 1.05 eV (65% of its barrier). In 124 cases, VASP's r²SCAN barrier on the same structures differed by 0.01 eV on average (0.9%).", "notes": ["In HSE06 and r²SCAN an atom over 5 Å away moves by over 0.4 Å between the ends, so the energies may include a change in the stack itself.", "In HSE06, HISS and r²SCAN the start has spin or a change of bonds elsewhere in the stack. Its energy then depends on this thin cell, so no barrier or reaction energy uses it.", "In HSE06, HISS and r²SCAN the top has spin or a change of bonds elsewhere in the stack. Its energy then depends on this thin cell, so no barrier or reaction energy uses it.", "In HSE06, HISS and r²SCAN the end has spin or a change of bonds elsewhere in the stack. Its energy then depends on this thin cell, so no barrier or reaction energy uses it."], "conventions": "The reaction energy is the end's less the start's. Each is this route's own local minimum, with the reactants or the products side by side, and their lowest form can lie well under it. Atoms keep their numbers in the clean stack, but for added ones and the site's own H, which follow those, and z runs across the layers. Each near atom is given in one periodic image, so a bond may cross the cell's edge. An IAO charge is an atom's charge in our DFT code's intrinsic atomic orbitals. This thin cell's gap is wider than the bulk's, so it can hold a carrier on atoms that it would leave in a thick layer.", "bonds_in_HSE06": {"broken": ["Si205–N245", "Si213–H293"], "formed": ["Si205–Si213", "N265–H293"]}, "paths": {"HSE06": {"distance_along_it_angstrom": [0.0, 0.83, 1.65, 2.2, 2.71, 3.33, 3.82], "uncorrected_energy_eV": [0.0, 0.68, 2.74, 2.41, 2.13, 1.87, 1.82], "lengths_angstrom": {"Si205–Si213": [2.71, 2.61, 2.56, 2.37, 2.21, 2.16, 2.17], "Si205–N245": [1.89, 1.88, 1.9, 2.03, 2.34, 2.92, 3.08], "Si205–H293": [2.87, 2.3, 2.11, 2.23, 2.33, 2.33, 2.33], "Si213–H293": [1.47, 1.51, 2.03, 2.48, 2.8, 2.93, 2.95], "N265–H293": [2.85, 2.12, 1.21, 1.04, 1.03, 1.04, 1.04]}}, "r²SCAN": {"distance_along_it_angstrom": [0.0, 0.55, 1.13, 1.75, 2.49, 3.22, 3.86], "uncorrected_energy_eV": [0.0, 0.27, 1.3, 2.76, 2.26, 1.92, 1.84], "lengths_angstrom": {"Si205–Si213": [2.71, 2.64, 2.53, 2.49, 2.26, 2.17, 2.17], "Si205–N245": [1.89, 1.88, 1.9, 1.93, 2.17, 2.85, 3.1], "Si205–H293": [2.87, 2.47, 2.05, 2.05, 2.28, 2.33, 2.33], "Si213–H293": [1.48, 1.48, 1.61, 2.07, 2.68, 2.92, 2.96], "N265–H293": [2.86, 2.41, 1.88, 1.22, 1.03, 1.04, 1.04]}}}, "hydrogen's_vibrations_in_r²SCAN": {"moving_atoms_with_all_others_held": ["H293"], "harmonic_modes_per_cm": {"start": [847, 892, 2217], "top": ["1151i", 1165, 1431], "end": [1126, 1237, 2954]}, "zero_point_energy_to_add_eV": {"barrier": {"H": -0.084, "D": -0.06}, "reverse_barrier": {"H": -0.169, "D": -0.119}, "reaction_energy": {"H": 0.084, "D": 0.06}}}, "electrons_in_HSE06": {"gap of Al₀.₂₅Ga₀.₇₅N, eV": 3.72, "start": {"iao_charges": {"H293": -0.16, "Si217": 1.45, "Si213": 1.25, "Si205": 1.45, "N265": -1.05}}, "top": {"iao_charges": {"H293": 0.21, "Si217": 1.45, "Si213": 0.77, "Si205": 1.44, "N265": -0.94}}, "end": {"iao_charges": {"H293": 0.3, "Si217": 1.44, "Si213": 1.13, "Si205": 1.08, "N265": -0.9}}}, "ends_in_HSE06": {"start": [{"atom": "H293", "bonds_angstrom": {"Si213": 1.474}}, {"atom": "Si217", "bonds_angstrom": {"N278": 1.744, "N270": 1.769, "N289": 1.91, "N241": 1.921, "N177": 1.991}}, {"atom": "Si213", "bonds_angstrom": {"H293": 1.474, "N284": 1.697, "N269": 1.736, "N239": 1.749}, "bond_angles_degrees": [100.1, 108.4, 108.9, 109.9, 113.5, 115.5]}, {"atom": "Si205", "bonds_angstrom": {"N285": 1.661, "N265": 1.807, "N269": 1.814, "N245": 1.887}, "bond_angles_degrees": [83.8, 92.7, 110.6, 114.7, 128.5, 131.3]}, {"atom": "N265", "bonds_angstrom": {"Si224": 1.737, "Si216": 1.787, "Si205": 1.807}, "bond_angles_degrees": [101.6, 107.5, 136.7]}], "end": [{"atom": "H293", "bonds_angstrom": {"N265": 1.037}}, {"atom": "Si217", "bonds_angstrom": {"N278": 1.741, "N270": 1.781, "N289": 1.906, "N241": 1.937, "N177": 1.98}}, {"atom": "Si213", "bonds_angstrom": {"N284": 1.679, "N239": 1.751, "N269": 1.764, "Si205": 2.165}, "bond_angles_degrees": [52.1, 96.8, 107.0, 110.1, 118.0, 145.1]}, {"atom": "Si205", "bonds_angstrom": {"N285": 1.639, "N269": 1.764, "N265": 2.033, "Si213": 2.165}, "bond_angles_degrees": [52.1, 100.8, 106.1, 107.9, 140.7, 145.8]}, {"atom": "N265", "bonds_angstrom": {"H293": 1.037, "Si224": 1.823, "Si216": 1.841, "Si205": 2.033}, "bond_angles_degrees": [92.7, 101.1, 104.6, 108.9, 116.0, 127.3]}]}, "near_atoms_in_HSE06_angstrom": {"start": {"H293": [1.09, 0.35, -0.99], "N265": [-1.24, -0.11, 0.58], "Si213": [0.95, -0.88, -1.79], "Si205": [-1.65, -0.46, -1.14], "N271": [1.62, -0.94, 1.42], "N239": [0.72, -2.23, -0.71], "Si216": [-1.57, 1.19, 1.76], "Si224": [-1.63, -1.63, 1.35], "Si222": [1.52, 0.85, 2.01], "N269": [-0.6, -0.84, -2.57], "Si227": [1.01, -2.6, 0.99], "N256": [-0.14, 1.01, 2.84], "N268": [1.28, 2.48, 1.13], "N285": [-2.3, 0.88, -1.87], "N245": [-2.56, -1.95, -0.41], "Si212": [3.23, -0.71, 0.88], "N288": [-0.71, -3.05, 1.5], "N284": [2.25, -1.02, -2.87], "N247": [3.75, -0.01, -0.66], "N171": [-3.31, 1.02, 1.81], "N175": [-2.57, -1.51, 2.84], "H176": [-3.09, -0.63, 2.77], "Si202": [3.64, -0.11, -2.38], "Si197": [-3.89, 1.36, -1.52], "N241": [0.96, 3.15, -2.98], "Si206": [-2.82, -3.17, -1.76], "Si217": [2.69, 3.15, -2.14], "N289": [3.41, 1.53, -2.84]}, "top, those over 0.1 Å from the start": {"H293": [0.0, 0.0, 0.0], "N265": [-1.08, -0.1, 0.55], "Si213": [0.89, -0.73, -1.68], "Si205": [-1.62, -0.48, -1.27], "N269": [-0.63, -0.91, -2.65], "N171": [-3.26, 1.01, 1.72]}, "end, those over 0.1 Å from the start": {"H293": [-0.07, -0.24, 0.81], "N265": [-1.09, -0.11, 0.65], "Si213": [0.97, -0.94, -1.86], "Si205": [-0.86, 0.11, -1.36], "Si216": [-1.57, 1.19, 1.87], "Si224": [-1.75, -1.71, 1.21], "N269": [-0.52, -0.85, -2.8], "N285": [-2.06, 1.08, -1.9], "N245": [-2.7, -2.08, -0.22], "Si197": [-3.71, 1.33, -1.5], "Si206": [-2.81, -3.1, -1.67]}}, "run_times": ["r²SCAN relaxation in our DFT code (292 atoms): 58 s on 16 vCPUs (AMD EPYC).", "r²SCAN single point with a search for lower states in our DFT code, 4 runs (292 atoms): 137 to 462 s each on 16 vCPUs (AMD EPYC, Intel Xeon).", "sketches of the reaction's routes from a model of springs: 3 s on 2 vCPUs (Intel Xeon).", "searches for saddles and their ends with a learned potential, and not DFT (292 atoms): 38 s on one shared H100.", "r²SCAN single point in our DFT code, 4 runs (292 atoms): 62 to 93 s each on 16 vCPUs (AMD EPYC 9755, Intel Xeon 6975P-C).", "r²SCAN relaxation of a reaction's end in our DFT code, 2 runs (292 atoms): 171 to 275 s each on 16 vCPUs (AMD EPYC 9755, Intel Xeon).", "r²SCAN elastic band in our DFT code (292 atoms): 1,464 s on 16 vCPUs (Intel Xeon).", "HSE06 relaxation in our DFT code (292 atoms): 342 s on 16 vCPUs (AMD EPYC).", "HSE06 single point with a search for lower states in our DFT code (292 atoms): 37 s on one H200.", "HSE06 relaxation of a reaction's end in our DFT code, 2 runs (292 atoms): 382 to 436 s each on 16 vCPUs (AMD EPYC).", "HSE06 elastic band in our DFT code (292 atoms): 3,004 s on 32 vCPUs (AMD EPYC).", "HSE06 single point with a search for lower states in our DFT code, 3 runs (292 atoms): 835 to 1,206 s each on 32 vCPUs (AMD EPYC, Intel Xeon).", "HISS single point with a search for lower states in our DFT code, 3 runs (292 atoms): 601 to 1,239 s each on 32 vCPUs (AMD EPYC, Intel Xeon).", "HISS single point with a search for lower states in our DFT code (292 atoms): 59 s on one H200.", "r²SCAN displacements of hydrogen in our DFT code, 3 runs (292 atoms): 186 to 318 s each on 16 vCPUs (Intel Xeon)."]}